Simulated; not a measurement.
{"formula": "CaMnSe2", "space_group": "R-3m", "property": "Bader charges", "method": {"name": "r²SCAN, with Bader's analysis of the density", "program": "our DFT code", "known_error": "In our tests on over 100 crystals, our DFT code's and VASP's mean charges of an element differed by 0.01 e in the median, and by about 0.3 e at most, in perchlorates, where our DFT code's match a calculation with all the electrons."}, "notes": ["A Bader charge is not an oxidation state: in a salt it's usually smaller, and in an alloy it also counts how the atoms share the space.", "Our own script averages the atoms' charges, and gives any maximum of the density on a bond between two like atoms of a non-metal or metalloid to those atoms.", "The remaining notes are on the crystal's structure and ground state.", "r²SCAN can choose the wrong magnetic order, or give one to a crystal that really has none."], "caution": "The crystal's structure or ground state is in some doubt; see the notes after the results.", "values": {"mean_charges_e": {"Ca": 1.48, "Mn": 1.22, "Se": -1.35}, "mean_basin_volumes_Å3": {"Ca": 13.6, "Mn": 13.0, "Se": 32.8}}, "structure": {"cell": {"a": 4.033, "c": 19.627}, "sites": [["Ca", "3a", 0, 0, 0], ["Mn", "3b", 0, 0, 0.5], ["Se", "6c", 0, 0, 0.2426]], "relaxed_in": "r²SCAN", "starting_structure": "a calculated one from the Materials Project"}, "ground_state": {"method": "r²SCAN", "program": "our DFT code", "energy_above_hull_meV_per_atom": 59, "magnetic_order": "antiferromagnetic"}, "notes_on_the_results": {"notes": ["The remaining notes are on the crystal's structure and ground state.", "Without a U, the gap in r²SCAN of a compound with moments on an open d shell can be several times too narrow."]}, "run_times": {"this_property": ["Our DFT code, r²SCAN single point with Bader charges (16 atoms, 128 k-points, spin-polarised): 34 s on 16 vCPUs (AMD EPYC)."]}}